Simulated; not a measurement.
{"formula": "TaV2Fe3", "space_group": "P4/mmm", "property": "Bader charges", "method": {"name": "r²SCAN, with Bader's analysis of the density", "program": "our DFT code", "known_error": "In our tests on over 100 crystals, our DFT code's and VASP's mean charges of an element differed by 0.01 e in the median, and by about 0.3 e at most, in perchlorates, where our DFT code's match a calculation with all the electrons."}, "notes": ["A Bader charge is not an oxidation state: in a salt it's usually smaller, and in an alloy it also counts how the atoms share the space.", "Our own script averages the atoms' charges, and gives any maximum of the density on a bond between two like atoms of a non-metal or metalloid to those atoms.", "Electrons between the atoms, as in an electride, count as an atom's unless the density has a maximum there.", "The values leave out spin–orbit coupling.", "The remaining notes are on the crystal's structure and ground state.", "r²SCAN puts the magnetic metals Cr, Fe and Co too low in energy beside many of their compounds, so one that has been made can seem unstable, most of all where that element is among its competing phases.", "r²SCAN can give a metal moments that are too large, or that the real one lacks, and can choose the wrong order."], "values": {"mean_charges_e": {"Ta": 0.7, "V": 0.82, "Fe": -0.78}, "mean_basin_volumes_Å3": {"Ta": 15.1, "V": 10.6, "Fe": 14.3}}, "structure": {"cell": {"a": 2.959, "c": 9.042}, "sites": [["Ta", "1a", 0, 0, 0], ["V", "2g", 0, 0, 0.3384], ["Fe", "1d", 0.5, 0.5, 0.5], ["Fe", "2h", 0.5, 0.5, 0.1858]], "relaxed_in": "r²SCAN", "starting_structure": "a calculated one from the Alexandria database"}, "ground_state": {"method": "r²SCAN", "program": "our DFT code", "energy_above_hull_meV_per_atom": 94, "magnetic_order": "ferrimagnetic"}, "run_times": {"this_property": ["Our DFT code, r²SCAN single point with Bader charges (6 atoms, 1,152 k-points, spin-polarised): 76 s on 4 vCPUs (AMD EPYC)."]}}